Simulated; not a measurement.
{"material": "NbSi₂ on InGaP₂(110)", "family": "semiconductors under one contact", "design": {"semiconductor": "InGaP2", "face": "(110)", "contact": "NbSi2"}, "name": "NbSi₂ on InGaP₂(110)", "semiconductor": "InGaP2", "semiconductor_face": "(110)", "contact": "NbSi2", "contact_structure": "CrSi₂ type", "contact_space_group": "P6_222", "spin": "none, so any magnetic order is left out", "terminating_element": null, "segregated_element": null, "method": "Periodic cells of alternating semiconductor and contact, each with two interfaces and its own orientation of the contact, which takes the strain. The learned potential PET-MAD chose each cell's endings and arrangement. Our DFT code then relaxed all but the semiconductor's middle in r²SCAN (PAW, 480 eV). A barrier joins r²SCAN's Fermi level to the bulk's HSE06 band edges through the electrostatic potential in that middle, with spin–orbit coupling in the valence edge. It and the interface energy are means of the cell's two interfaces. The interface energy is against the bulk semiconductor and the strained contact, whose strain energy is the learned potential's, at the chemical potentials given, which are in the middle of any range that is left free, and against the pure element for any added atoms. That with no reservoir has each cell at the potentials that favour it least, of those that the two crystals allow with the difference between the two mixed elements held as given. A relaxation has settled once its forces are under 0.12 eV/Å and the next step promises under 0.03 eV, or once they are under 0.35 eV/Å and two steps have gained under 0.03 eV.", "check_against_measurements": {"summary": "The calculated electron barriers were compared with 84 published values, for cleanly laid metals and a few silicides on 16 semiconductors, and their difference between two semiconductors under one contact was 0.42 eV off (root mean square), or 0.38 eV without two partly finished cases. Diamond, SiC, GaN and ZnO were then set aside, as their barriers had been 0.6 to 1.2 eV off in separate checks of changing the contact, and on the other eleven it was 0.30 eV off, against 0.58 eV for predicting none, with barriers that were 0.16 eV too low on average, and nearly 0.4 eV on ZnS, ZnTe and CdTe. The difference between two contacts on one III–V crystal was worse than predicting none, and so was that between two nitrides or other such compounds on Si or Ge. On Ge, counting a later comparison, six of the seven contacts that were calculated under 0.35 eV measure 0.49 to 0.60. The ordered alloys, InAs, GaSb, AlSb, AlP, BP, BAs, BeTe, CdSe, the polar faces of CdS, compound contacts on any of these but Si and Ge, hole barriers, interface energies and the effect of changing the face are unchecked.", "properties": {"electron barrier": {"bar": "missed, with an error in a change of 0.42 eV, against a bar of 0.40 and 1.50 for predicting no change, once two partly finished cases are counted", "least_change_taken_as_resolved": "0.45 eV"}}, "failed": {"a barrier's change between two contacts on one III–V crystal": "an error in a change of 0.22 eV, against a bar of 0.40 and 0.17 for predicting no change", "a barrier's change between two nitrides or other such compounds on Si or Ge": "an error in a change of 0.36 eV, against a bar of 0.40 and 0.26 for predicting no change"}}, "notes": ["with one cell, the barrier is that of the arrangement found, and another search could give a different one", "every interface is clean and at 0 K; the search lets the outer 3 to 4 Å of each crystal mix, which for a reactive metal can take up most or all of the contact, as that may be only 11 Å thick", "the search is short and can miss the lowest arrangement, and the barriers have no image lowering or band bending", "the k-mesh is shifted to leave out the zone's centre, so states at a band's very edge aren't sampled; a negative barrier means that the Fermi level lies in the band, and its size is rough", "VASP supplied the band edges' small steps from the k-mesh to the true extrema, and the spin–orbit shift", "the two mixed elements' chemical potentials differ as the energies of formation of InP and GaP do, or as nearly as the contact allows", "InGaP₂ is an ordered crystal, which stands for the alloy with equal parts"], "electron_barrier_eV": 0.85, "hole_barrier_eV": 0.88, "hse06_band_gap_eV": 1.73, "interface_energy_J_per_m2": 1.29, "interface_energy_with_no_reservoir_J_per_m2": 1.57, "values_are": "means over the cells", "cells_without_a_result": 0, "barrier_standard_error_eV": 0.14, "barrier_standard_error_is": "from the 0.14 eV by which such a contact's cells usually scatter", "chemical_potentials_against_the_elements_eV": {"In": -0.35, "Ga": -0.64, "P": -0.35, "Nb": -0.8, "Si": -0.4}, "cells": [{"contact_face": "(10-10)", "contact_strains_percent": [-0.3, -3.1], "area_angstrom2": 91.5, "formula": "Ga32In28Nb33P61Si59", "electron_barrier_eV": 0.85, "hole_barrier_eV": 0.88, "interface_energy_J_per_m2": 1.29, "rough_electron_barriers_at_the_semiconductors_upper_and_lower_faces_from_the_field_in_its_middle_eV": [0.74, 0.96], "k_mesh": [4, 2, 1], "largest_force_eV_per_angstrom": 0.076, "relaxation_settled": true, "thickest_mixed_layer_angstrom": 0.1, "contact_atoms": 92, "contact_atoms_over_3.6_angstrom_from_the_semiconductors": 58, "structure_from_the_learned_potential": {"lattice_angstrom": [[8.004, 0.0, 0.0], [0.0, 11.427, 0.0], [1.343, 3.813, 44.62]], "species": ["Nb", "Nb", "Nb", "Si", "Si", "Si", "Si", "Si", "Si", "Si", "Si", "Si", "Nb", "Nb", "Nb", "Nb", "Nb", "Nb", "P", "Si", "Si", "P", "P", "Ga", "Ga", "P", "P", "Ga", "Ga", "In", "P", "In", "In", "P", "In", "P", "P", "P", "P", "Ga", "Ga", "P", "P", "Ga", "Ga", "In", "In", "In", "In", "P", "P", "P", "P", "Ga", "P", "Ga", "P", "Ga", "P", "Ga", "P", "P", "In", "P", "In", "P", "In", "P", "In", "Ga", "P", "Ga", "P", "Ga", "P", "Ga", "P", "P", "In", "P", "In", "P", "In", "P", "In", "Ga", "P", "Ga", "P", "Ga", "P", "Ga", "P", "P", "In", "P", "In", "P", "In", "P", "In", "Ga", "P", "Ga", "P", "Ga", "P", "Ga", "P", "P", "P", "P", "P", "In", "In", "In", "In", "Ga", "Ga", "P", "P", "Ga", "Ga", "P", "P", "P", "P", "In", "In", "P", "In", "P", "In", "Ga", "Ga", "P", "P", "Ga", "Ga", "P", "P", "Si", "Si", "Si", "Nb", "Nb", "Nb", "Nb", "Nb", "Nb", "Si", "Si", "Si", "Si", "Si", "Si", "Si", "Si", "Si", "Nb", "Nb", "Nb", "Si", "Si", "Si", "Si", "Si", "Si", "Si", "Si", "Si", "Nb", "Nb", "Nb", "Nb", "Nb", "Nb", "Si", "Si", "Si", "Si", "Si", "Si", "Si", "Si", "Si", "Nb", "Nb", "Nb", "Si", "Si", "Si", "Si", "Si", "Si", "Si", "Si", "Si", "Nb", "Nb", "Nb", "Nb", "Nb", "Nb", "Si", "Si", "Si", "Si", "Si", "Si", "Si", "Si", "Si"], "cartesian_positions_angstrom": [[5.187, 0.835, -18.165], [2.548, 4.631, -18.154], [7.869, 8.455, -18.13], [1.456, 2.365, -17.575], [6.281, 3.103, -17.566], [0.937, 10.738, -17.48], [4.108, 9.989, -17.422], [6.8, 6.176, -17.416], [3.607, 6.883, -17.337], [3.897, 2.72, -16.9], [1.177, 6.476, -16.81], [6.535, 10.45, -16.691], [0.083, 4.17, -16.095], [2.688, 0.541, -16.093], [5.488, 8.145, -16.06], [7.686, 1.282, -16.075], [5.049, 4.917, -16.034], [2.224, 8.745, -16.01], [7.8, 8.662, -15.552], [2.587, 4.338, -15.46], [5.175, 0.913, -15.417], [6.126, 2.971, -14.686], [1.633, 2.346, -14.619], [4.029, 10.176, -14.44], [0.676, 10.739, -14.426], [5.831, 6.707, -14.029], [2.003, 7.228, -13.912], [0.092, 5.734, -13.852], [3.732, 5.701, -13.592], [6.003, 3.054, -12.112], [0.043, 10.054, -12.13], [1.846, 2.84, -12.079], [6.042, 8.445, -12.046], [4.091, 10.042, -12.029], [2.06, 8.569, -11.812], [8.012, 4.526, -11.815], [3.864, 4.329, -11.739], [6.037, 1.342, -10.186], [1.995, 1.238, -10.126], [7.99, 11.388, -10.123], [4.058, 11.442, -10.101], [6.005, 7.002, -9.955], [2.01, 7.019, -9.852], [3.986, 5.71, -9.84], [0.01, 5.737, -9.831], [2.007, 2.793, -8.065], [6.018, 2.798, -8.061], [5.994, 8.598, -7.996], [2.005, 8.65, -7.947], [7.984, 10.16, -8.044], [4.019, 10.18, -8.04], [0.01, 4.351, -7.942], [4.014, 4.343, -7.937], [8.004, 0.0, -6.003], [6.003, 7.021, -6.003], [8.004, 5.714, -6.003], [6.003, 1.308, -6.003], [4.002, 0.0, -6.003], [2.001, 7.021, -6.003], [4.002, 5.714, -6.003], [2.001, 1.308, -6.003], [8.004, 10.119, -4.002], [6.003, 8.57, -4.002], [8.004, 4.406, -4.002], [6.003, 2.857, -4.002], [4.002, 10.119, -4.002], [2.001, 8.57, -4.002], [4.002, 4.406, -4.002], [2.001, 2.857, -4.002], [8.004, 0.0, -2.001], [6.003, 7.021, -2.001], [8.004, 5.714, -2.001], [6.003, 1.308, -2.001], [4.002, 0.0, -2.001], [2.001, 7.021, -2.001], [4.002, 5.714, -2.001], [2.001, 1.308, -2.001], [8.004, 10.119, 0.0], [6.003, 8.57, 0.0], [8.004, 4.406, 0.0], [6.003, 2.857, 0.0], [4.002, 10.119, 0.0], [2.001, 8.57, 0.0], [4.002, 4.406, 0.0], [2.001, 2.857, 0.0], [8.004, 0.0, 2.001], [6.003, 7.021, 2.001], [8.004, 5.714, 2.001], [6.003, 1.308, 2.001], [4.002, 0.0, 2.001], [2.001, 7.021, 2.001], [4.002, 5.714, 2.001], [2.001, 1.308, 2.001], [8.004, 10.119, 4.002], [6.003, 8.57, 4.002], [8.004, 4.406, 4.002], [6.003, 2.857, 4.002], [4.002, 10.119, 4.002], [2.001, 8.57, 4.002], [4.002, 4.406, 4.002], [2.001, 2.857, 4.002], [8.004, 0.0, 6.003], [6.003, 7.021, 6.003], [8.004, 5.714, 6.003], [6.003, 1.308, 6.003], [4.002, 0.0, 6.003], [2.001, 7.021, 6.003], [4.002, 5.714, 6.003], [2.001, 1.308, 6.003], [-0.003, 10.054, 7.934], [4.004, 10.053, 7.944], [4.004, 4.464, 8.041], [7.986, 4.44, 8.043], [2.003, 2.925, 7.944], [5.983, 2.893, 7.98], [6.004, 8.502, 8.06], [2.0, 8.504, 8.065], [7.979, 11.468, 9.798], [3.982, 11.406, 9.861], [1.996, 1.279, 9.853], [5.981, 1.297, 9.941], [4.026, 5.711, 10.107], [-0.0, 5.674, 10.114], [1.99, 6.978, 10.147], [6.021, 7.016, 10.168], [7.974, 10.19, 11.745], [3.868, 10.054, 11.792], [1.976, 2.87, 11.76], [6.017, 2.778, 11.989], [4.036, 4.322, 12.044], [5.964, 8.682, 12.099], [0.02, 4.367, 12.142], [1.854, 8.554, 12.141], [3.86, 11.288, 13.747], [7.663, 11.191, 13.8], [2.34, 1.618, 13.944], [5.861, 1.181, 14.041], [4.062, 4.62, 14.461], [0.788, 4.802, 14.487], [1.529, 8.158, 14.667], [6.264, 8.609, 14.678], [6.429, 4.769, 15.418], [3.923, 8.417, 15.471], [1.141, 0.731, 15.569], [5.088, 10.634, 16.038], [7.671, 6.936, 16.07], [2.364, 3.074, 16.064], [0.114, 9.896, 16.093], [2.673, 6.274, 16.1], [5.394, 2.505, 16.089], [7.871, 2.8, 16.683], [2.591, 10.356, 16.811], [5.18, 6.532, 16.828], [3.689, 1.106, 17.382], [6.759, 0.584, 17.411], [1.006, 4.912, 17.483], [4.043, 4.397, 17.488], [6.351, 8.723, 17.552], [1.401, 8.163, 17.57], [6.53, 4.65, 18.16], [1.219, 0.835, 18.163], [3.883, 8.46, 18.185], [2.295, 3.094, 18.792], [4.976, 10.738, 18.758], [7.623, 6.896, 18.815], [5.458, 2.38, 18.784], [0.128, 10.014, 18.809], [2.783, 6.195, 18.804], [5.205, 6.552, 19.463], [7.878, 2.741, 19.435], [2.558, 10.366, 19.452], [4.082, 4.321, 20.235], [6.754, 0.517, 20.23], [1.418, 8.138, 20.246], [0.989, 4.96, 20.235], [3.671, 1.161, 20.228], [6.335, 8.781, 20.247], [6.536, 4.639, 20.995], [1.208, 0.835, 20.989], [3.876, 8.458, 20.996], [2.731, 6.272, 21.651], [5.401, 2.461, 21.66], [0.067, 10.092, 21.664], [2.347, 3.009, 21.658], [5.02, 10.639, 21.666], [7.681, 6.821, 21.654], [5.206, 6.55, 22.315], [7.874, 2.737, 22.317], [2.544, 10.363, 22.322], [0.957, 4.996, 22.956], [3.631, 1.19, 22.971], [6.299, 8.814, 22.97], [4.121, 4.284, 22.964], [6.789, 0.485, 22.976], [1.457, 8.107, 22.965], [3.88, 8.46, 23.646], [6.545, 4.642, 23.638], [1.21, 0.836, 23.641], [2.751, 6.222, 24.37], [5.416, 2.412, 24.411], [0.088, 10.039, 24.404], [7.665, 6.88, 24.374], [2.32, 3.06, 24.392], [5.002, 10.683, 24.414], [5.209, 6.549, 25.154], [7.869, 2.733, 25.199], [2.544, 10.357, 25.2], [1.403, 8.183, 25.818], [4.063, 4.352, 25.814], [6.728, 0.555, 25.863], [1.0, 4.92, 25.807], [3.694, 1.095, 25.866], [6.359, 8.75, 25.844]]}, "structure_relaxed_in_r2scan": {"lattice_angstrom": [[8.004, 0.0, 0.0], [0.0, 11.427, 0.0], [1.355, 3.823, 44.652]], "species": ["Nb", "Nb", "Nb", "Si", "Si", "Si", "Si", "Si", "Si", "Si", "Si", "Si", "Nb", "Nb", "Nb", "Nb", "Nb", "Nb", "P", "Si", "Si", "P", "P", "Ga", "Ga", "P", "P", "Ga", "Ga", "In", "P", "In", "In", "P", "In", "P", "P", "P", "P", "Ga", "Ga", "P", "P", "Ga", "Ga", "In", "In", "In", "In", "P", "P", "P", "P", "Ga", "P", "Ga", "P", "Ga", "P", "Ga", "P", "P", "In", "P", "In", "P", "In", "P", "In", "Ga", "P", "Ga", "P", "Ga", "P", "Ga", "P", "P", "In", "P", "In", "P", "In", "P", "In", "Ga", "P", "Ga", "P", "Ga", "P", "Ga", "P", "P", "In", "P", "In", "P", "In", "P", "In", "Ga", "P", "Ga", "P", "Ga", "P", "Ga", "P", "P", "P", "P", "P", "In", "In", "In", "In", "Ga", "Ga", "P", "P", "Ga", "Ga", "P", "P", "P", "P", "In", "In", "P", "In", "P", "In", "Ga", "Ga", "P", "P", "Ga", "Ga", "P", "P", "Si", "Si", "Si", "Nb", "Nb", "Nb", "Nb", "Nb", "Nb", "Si", "Si", "Si", "Si", "Si", "Si", "Si", "Si", "Si", "Nb", "Nb", "Nb", "Si", "Si", "Si", "Si", "Si", "Si", "Si", "Si", "Si", "Nb", "Nb", "Nb", "Nb", "Nb", "Nb", "Si", "Si", "Si", "Si", "Si", "Si", "Si", "Si", "Si", "Nb", "Nb", "Nb", "Si", "Si", "Si", "Si", "Si", "Si", "Si", "Si", "Si", "Nb", "Nb", "Nb", "Nb", "Nb", "Nb", "Si", "Si", "Si", "Si", "Si", "Si", "Si", "Si", "Si"], "cartesian_positions_angstrom": [[5.187, 0.831, -18.187], [2.537, 4.648, -18.175], [7.864, 8.455, -18.128], [1.473, 2.368, -17.574], [6.267, 3.088, -17.555], [0.925, 10.748, -17.506], [4.105, 9.988, -17.426], [6.818, 6.155, -17.439], [3.592, 6.898, -17.346], [3.897, 2.711, -16.892], [1.179, 6.472, -16.825], [6.53, 10.447, -16.728], [0.068, 4.143, -16.096], [2.69, 0.511, -16.108], [5.485, 8.134, -16.048], [7.717, 1.272, -16.081], [5.05, 4.95, -16.022], [2.212, 8.782, -16.034], [7.778, 8.759, -15.509], [2.585, 4.326, -15.46], [5.188, 0.886, -15.421], [6.107, 2.938, -14.691], [1.641, 2.365, -14.639], [4.076, 10.155, -14.424], [0.72, 10.777, -14.381], [5.786, 6.666, -14.026], [1.962, 7.257, -13.91], [0.11, 5.714, -13.868], [3.677, 5.694, -13.581], [5.992, 3.022, -12.117], [0.055, 10.072, -12.128], [1.846, 2.835, -12.092], [6.071, 8.434, -12.048], [4.131, 10.046, -12.018], [2.086, 8.597, -11.807], [7.996, 4.511, -11.828], [3.862, 4.317, -11.735], [6.033, 1.343, -10.168], [1.996, 1.242, -10.13], [7.989, 11.391, -10.114], [4.059, 11.439, -10.092], [6.006, 6.986, -9.963], [2.014, 7.013, -9.866], [3.987, 5.699, -9.846], [0.015, 5.729, -9.848], [2.008, 2.791, -8.072], [6.022, 2.802, -8.062], [5.991, 8.593, -8.007], [2.004, 8.639, -7.957], [7.985, 10.151, -8.039], [4.014, 10.173, -8.033], [0.014, 4.351, -7.942], [4.013, 4.339, -7.931], [8.004, 0.0, -6.003], [6.003, 7.021, -6.003], [8.004, 5.714, -6.003], [6.003, 1.308, -6.003], [4.002, 0.0, -6.003], [2.001, 7.021, -6.003], [4.002, 5.714, -6.003], [2.001, 1.308, -6.003], [8.004, 10.119, -4.002], [6.003, 8.57, -4.002], [8.004, 4.406, -4.002], [6.003, 2.857, -4.002], [4.002, 10.119, -4.002], [2.001, 8.57, -4.002], [4.002, 4.406, -4.002], [2.001, 2.857, -4.002], [8.004, 0.0, -2.001], [6.003, 7.021, -2.001], [8.004, 5.714, -2.001], [6.003, 1.308, -2.001], [4.002, 0.0, -2.001], [2.001, 7.021, -2.001], [4.002, 5.714, -2.001], [2.001, 1.308, -2.001], [8.004, 10.119, 0.0], [6.003, 8.57, 0.0], [8.004, 4.406, 0.0], [6.003, 2.857, 0.0], [4.002, 10.119, 0.0], [2.001, 8.57, 0.0], [4.002, 4.406, 0.0], [2.001, 2.857, 0.0], [8.004, 0.0, 2.001], [6.003, 7.021, 2.001], [8.004, 5.714, 2.001], [6.003, 1.308, 2.001], [4.002, 0.0, 2.001], [2.001, 7.021, 2.001], [4.002, 5.714, 2.001], [2.001, 1.308, 2.001], [8.004, 10.119, 4.002], [6.003, 8.57, 4.002], [8.004, 4.406, 4.002], [6.003, 2.857, 4.002], [4.002, 10.119, 4.002], [2.001, 8.57, 4.002], [4.002, 4.406, 4.002], [2.001, 2.857, 4.002], [8.004, 0.0, 6.003], [6.003, 7.021, 6.003], [8.004, 5.714, 6.003], [6.003, 1.308, 6.003], [4.002, 0.0, 6.003], [2.001, 7.021, 6.003], [4.002, 5.714, 6.003], [2.001, 1.308, 6.003], [-0.002, 10.056, 7.939], [4.002, 10.046, 7.939], [3.999, 4.456, 8.036], [7.985, 4.43, 8.037], [2.0, 2.912, 7.96], [5.981, 2.888, 7.988], [6.006, 8.502, 8.066], [1.996, 8.499, 8.07], [7.981, 11.456, 9.822], [3.98, 11.395, 9.861], [1.997, 1.275, 9.876], [5.974, 1.281, 9.942], [4.025, 5.71, 10.098], [-0.008, 5.653, 10.116], [1.98, 6.966, 10.138], [6.021, 7.008, 10.156], [7.976, 10.163, 11.76], [3.881, 10.026, 11.766], [1.982, 2.867, 11.793], [5.989, 2.766, 11.986], [4.032, 4.34, 12.039], [5.969, 8.649, 12.111], [0.002, 4.344, 12.155], [1.868, 8.528, 12.136], [3.82, 11.217, 13.741], [7.634, 11.222, 13.774], [2.355, 1.6, 13.972], [5.791, 1.145, 14.031], [4.112, 4.64, 14.448], [0.73, 4.744, 14.508], [1.549, 8.206, 14.663], [6.22, 8.555, 14.69], [6.42, 4.802, 15.417], [3.884, 8.446, 15.431], [1.06, 0.781, 15.538], [5.103, 10.647, 16.038], [7.716, 6.954, 16.088], [2.424, 3.112, 16.063], [0.08, 9.924, 16.078], [2.662, 6.27, 16.11], [5.375, 2.52, 16.092], [7.883, 2.788, 16.752], [2.58, 10.404, 16.807], [5.181, 6.542, 16.782], [3.704, 1.108, 17.41], [6.774, 0.612, 17.411], [1.016, 4.921, 17.488], [4.051, 4.441, 17.506], [6.361, 8.718, 17.538], [1.411, 8.213, 17.547], [6.536, 4.652, 18.152], [1.234, 0.863, 18.192], [3.884, 8.475, 18.163], [2.312, 3.118, 18.785], [4.99, 10.741, 18.763], [7.647, 6.901, 18.793], [5.459, 2.388, 18.774], [0.118, 10.042, 18.794], [2.774, 6.215, 18.797], [5.214, 6.563, 19.478], [7.884, 2.758, 19.48], [2.556, 10.37, 19.477], [4.088, 4.332, 20.239], [6.766, 0.529, 20.226], [1.427, 8.148, 20.242], [1.0, 4.979, 20.246], [3.668, 1.173, 20.223], [6.343, 8.79, 20.233], [6.544, 4.651, 20.988], [1.217, 0.848, 21.007], [3.887, 8.468, 20.998], [2.734, 6.283, 21.671], [5.401, 2.47, 21.676], [0.066, 10.099, 21.678], [2.361, 3.028, 21.678], [5.034, 10.653, 21.676], [7.698, 6.835, 21.671], [5.216, 6.561, 22.328], [7.882, 2.75, 22.324], [2.551, 10.374, 22.333], [0.968, 5.01, 22.975], [3.636, 1.202, 22.982], [6.305, 8.822, 22.978], [4.127, 4.296, 22.974], [6.792, 0.491, 22.984], [1.458, 8.116, 22.98], [3.882, 8.47, 23.659], [6.551, 4.648, 23.662], [1.21, 0.852, 23.67], [2.765, 6.238, 24.395], [5.427, 2.42, 24.433], [0.083, 10.057, 24.43], [7.671, 6.891, 24.403], [2.336, 3.068, 24.41], [5.011, 10.688, 24.433], [5.22, 6.561, 25.157], [7.883, 2.741, 25.191], [2.547, 10.37, 25.192], [1.407, 8.186, 25.851], [4.074, 4.349, 25.847], [6.724, 0.547, 25.919], [1.018, 4.948, 25.85], [3.708, 1.114, 25.905], [6.363, 8.767, 25.884]]}}], "notes_on_the_results": {"notes": ["the search could add or remove atoms at the chemical potentials given, as if from a reservoir, and the interface energy includes what that gained; had the two crystals been their only source, with pure elements left over or the alloy's proportions shifted, the same cells would give 1.57 J/m², or less if those elements reacted in turn"]}, "run_times": ["structure search with the learned potential PET-MAD, 3 runs (140 to 224 atoms): 769 to 1,281 s each on 16 vCPUs (AMD EPYC).", "r²SCAN relaxation in our DFT code (213 atoms): 318 s on 16 vCPUs (AMD EPYC).", "r²SCAN single point in our DFT code (213 atoms): 185 s on 60 vCPUs (AMD EPYC)."]}